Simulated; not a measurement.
{"formula": "Mg2TiIr5B2", "space_group": "P4/mbm", "property": "vacancy", "of": {"defect": "Ir vacancy", "site": ["Ir", "8j", 0.071, 0.2164, 0.5], "charge": 0}, "method": {"name": "r²SCAN supercell, relaxed in a fixed cell", "program": "dft", "known_error": "In 25 pure metals the vacancy's energy was 0.3 eV from the measured one on average and up to 1.1 eV off; no alloy or metallic compound was checked, and of magnetic compounds only two oxides, whose O vacancies were 0.3 and 0.9 eV too high."}, "notes": ["It is in a supercell of 80 atoms that repeats every 11.1 Å.", "In the compound the chemical potential of Ir is at most its element's, and wherever it is lower, the vacancy costs less by as much.", "An element's sites are numbered in the order in which the structure lists them.", "The values leave out spin–orbit coupling."], "values": {"formation_energy_with_its_atom_put_in_its_element_eV": 2.51, "the_same_with_no_atom_moved_eV": 2.83, "element_as": "fcc Ir (space group Fm-3m)", "change_of_net_moment_muB": 0.0}, "structure": {"cell": {"a": 9.458, "c": 2.947}, "sites": [["Mg", "4g", 0.1771, 0.6771, 0], ["Ti", "2a", 0, 0, 0], ["Ir", "2c", 0, 0.5, 0.5], ["Ir", "8j", 0.071, 0.2164, 0.5], ["B", "4g", 0.3763, 0.8763, 0]], "relaxed_in": "r²SCAN", "starting_structure": "a calculated one from the Materials Project"}, "ground_state": {"method": "r²SCAN", "program": "dft", "energy_above_hull_meV_per_atom": 8, "magnetic_order": "none"}, "notes_on_the_results": {"notes": ["Of the sites that DFT relaxed, the cheapest is Ir2.", "Relaxing moves the nearest atoms: 2 B by 0.03 Å inwards.", "A learned potential (PET-OMat) gave DFT its first guesses, and found no other low minimum by pushing the atoms around this vacancy. Also relaxed: Ir1, 0.22 eV higher (its largest move is B's 0.12 Å). That comparison is only on the relaxation's coarser k-points."]}, "run_times": {"this_property": ["The learned potential PET-OMat, relaxations of a supercell with a vacancy (79 atoms, 2 defect positions): 1.7 min on 16 vCPUs (Intel Xeon).", "r²SCAN relaxation in a fixed cell, 3 runs (3×3×3 k-mesh): from 47 s to 2.5 min (both of those: 79 atoms, 5 steps) on 16 vCPUs, summing to 4.8 min.", "r²SCAN single point, 8 runs: from 16 s (20 atoms, 576 k-points) to 3.8 min (79 atoms, 144 k-points) on 16 vCPUs, summing to 14 min.", "r²SCAN single point (20 atoms, 108 k-points): 20 s on 4 vCPUs (AMD EPYC).", "Together these used 5.5 vCPU-hours.", "Its runs, timed or not, include those on the perfect crystal, but not any shared ones behind its element's energy."]}}